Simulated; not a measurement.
{"formula": "La4PdZn3", "space_group": "P4/mmm", "property": "orbital make-up of the electronic states", "method": {"name": "r²SCAN, with Löwdin's projections of the states", "program": "our DFT code", "known_error": "In our tests on 61 crystals, our DFT code and VASP agreed within 0.05 eV on a centre and 1 point on a share nine times in ten, but another choice of orbitals often changes a share by 10 to 60% of itself, and typically moves a centre by 0.1 eV, or by 0.3 for an early metal's d and 0.7 for a metal's p."}, "notes": ["Our DFT code projects the states on free atoms' orbitals, made orthogonal by Löwdin's method, and our own script averages over energy, so counts and shares are approximate.", "A shell's centre is the mean energy of the middle 80% of its filled states, over all its element's atoms, and its marks are the means around their 10% and 90% points. Its count includes its share of the bonds, so a formally empty shell has one too.", "In our tests against measurement (in arXiv:1505.05245 and arXiv:2007.11150), r²SCAN put the d states of Zn and Cd 1.6 to 3.2 eV too high.", "Energies are from the Fermi level, and states are counted down to −12 eV, or −17 for La 5d and Zn 3d. A shell may have gaps between its marks, so its centre is a mean and needn't be a level. Weight in a distant band can pull a mark far out, and the centre too.", "Densities of states are of both spins, and are converged to about 5%, except beside narrow peaks and in dips. Those at the Fermi level are averaged over about 0.1 eV, so beside a steep edge they take in its tail.", "The rest of the states lies in shells that aren't named, such as most elements' outer s, or in no orbital, as between the atoms. Most metals' empty p shells aren't projected on, so their neighbours' counts and shares take in part of that weight.", "The d shell of La is wide enough to take in part of the neighbours' states, so its weight in the filled states and at the Fermi level can be too high.", "The f shell of La is empty in the free atom, so its count is mixed in from other states, and its weight in the filled states and at the Fermi level depends much on the projection."], "values": {"filled_shells": {"La 5d": {"electrons_per_atom": 2.5, "centre_eV": -1.67, "lower_mark_eV": -4.2, "upper_mark_eV": -0.2}, "La 4f": {"electrons_per_atom": 0.2, "centre_eV": -1.2, "lower_mark_eV": -3.8, "upper_mark_eV": -0.1}, "Pd 4d": {"electrons_per_atom": 9.2, "centre_eV": -3.14, "lower_mark_eV": -3.6, "upper_mark_eV": -2.5}, "Zn 3d": {"electrons_per_atom": 9.9, "centre_eV": -7.14, "lower_mark_eV": -7.2, "upper_mark_eV": -7.1}}, "states_at_the_fermi_level_per_eV_per_atom": 0.87, "mean_states_per_eV_per_atom_in_ranges_from_the_fermi_level": {"−1.5 to 0 eV": 0.75, "−0.3 to 0 eV": 0.97, "0 to 0.3 eV": 0.85, "0 to 1.5 eV": 1.02}, "shares_at_the_fermi_level_percent": {"La 5d": 73, "La 4f": 6, "Pd 4d": 2, "Zn 3d": 1, "the rest": 18}, "states_at_the_fermi_level_per_eV_per_atom_of_its_element": {"La 5d": 1.27, "La 4f": 0.11, "Pd 4d": 0.15, "Zn 3d": 0.021}}, "structure": {"cell": {"a": 3.751, "c": 14.796}, "sites": [["La", "2g", 0, 0, 0.119], ["La", "2g", 0, 0, 0.3739], ["Pd", "1c", 0.5, 0.5, 0], ["Zn", "1d", 0.5, 0.5, 0.5], ["Zn", "2h", 0.5, 0.5, 0.2492]], "relaxed_in": "r²SCAN", "starting_structure": "a calculated one from the Alexandria database"}, "ground_state": {"method": "r²SCAN", "program": "our DFT code", "energy_above_hull_meV_per_atom": 19, "magnetic_order": "none"}, "notes_on_the_results": {"notes": ["Within 1.5 eV of the Fermi level the density of states, per eV and atom and averaged over about 0.1 eV, is highest (1.77) at +1.30 eV. Within 1.5 eV of the Fermi level it is lowest (0.40) at the lower end of that range."]}, "run_times": {"this_property": ["Our DFT code, r²SCAN single point with density of states (8 atoms, 300 k-points, 1,620-point k-mesh for the density of states): 17 s on 16 vCPUs (AMD EPYC)."]}}